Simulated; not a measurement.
{"formula": "K4NdAc3S8", "space_group": "R-3m", "property": "effective masses", "method": {"name": "r²SCAN+rVV10 without spin–orbit coupling or phonons, as the bare bands' conductivity masses, averaged over each edge's carriers at 300 K", "program": "Our DFT code and BoltzTraP2 26.3.1", "known_error": "We have no test with 4f electrons in the core, and in our tests against HSE06 with spin–orbit coupling, r²SCAN's mean masses were 8% off for the electrons of 12 semiconductors and 13% off for the holes of nine, which were mostly too light."}, "notes": ["A carrier's mass is the harmonic mean over directions.", "The distance to the next band is the least at one k-point, among the states within 0.1 eV of the edge.", "Spin–orbit coupling on its heavy atoms can change the masses markedly.", "Real 4f levels, which are left out, can lie within the gap, and then take the place of a band edge.", "Spin–orbit coupling splits a degenerate valence top, and can make the holes' density-of-states mass lighter.", "The calculated cell is nearly 4 copies of a smaller one. That folds the bands, so the next band can be the same one, brought from another wavevector.", "The remaining notes are on the crystal's structure and ground state.", "Nd is calculated as trivalent, with its 4f electrons held in the core, so their moment and levels are left out. Its PAW file is pslibrary's, regenerated with an added f projector that was set by agreement with VASP.", "The gap in r²SCAN+rVV10 is usually too narrow, but the 4f levels that are left out, above all Pr's and Tb's, can really lie inside a wide gap, and make the real one narrower still.", "The ground state's values with spin–orbit coupling are our DFT code's without it, plus the changes that VASP finds in r²SCAN, since our DFT code can't add it with our PAW files that hold 4f electrons in the core."], "structure": {"cell": {"a": 8.702, "c": 21.871}, "sites": [["K", "3a", 0, 0, 0], ["K", "9e", 0.5, 0, 0], ["Nd", "3b", 0, 0, 0.5], ["Ac", "9d", 0.5, 0, 0.5], ["S", "6c", 0, 0, 0.2401], ["S", "18h", 0.1615, 0.8385, 0.5716]], "relaxed_in": "r²SCAN+rVV10", "starting_structure": "a calculated one from the Alexandria database"}, "values": {"electron_mass_mₑ": 0.68, "electron_masses_by_direction_mₑ": {"in the ab plane": 0.64, "along c": 0.79}, "electron_density_of_states_mass_mₑ": 0.67, "effective_density_of_conduction_states_at_300_K_per_cm3": 1.4e+19, "distance_to_the_next_conduction_band_eV": 0.07, "hole_mass_mₑ": 2.2, "hole_masses_by_direction_mₑ": {"in the ab plane": 1.8, "along c": 4.1}, "hole_density_of_states_mass_mₑ": 3.5, "effective_density_of_valence_states_at_300_K_per_cm3": 1.6e+20, "distance_to_the_next_valence_band_eV": 0.0}, "ground_state": {"method": "r²SCAN+rVV10", "program": "our DFT code", "energy_above_hull_meV_per_atom": 6, "magnetic_order_without_4f_moments": "none"}, "notes_on_the_results": {"notes": ["Two bands meet at the valence top, to within 5 meV."]}, "run_times": {"this_property": ["Our DFT code, r²SCAN+rVV10 single point with band energies, 6 runs (16 atoms, 3×3×3 k-mesh): from 15 s (bands at 19 k-points) to 74 s (bands at 320 k-points) on 16 vCPUs, summing to 3.8 min.", "BoltzTraP2, band interpolation and Boltzmann transport (16 atoms, 12 bands, 412 irreducible k-points): 12 s on 4 vCPUs (AMD EPYC).", "Together these used 62 vCPU-minutes."]}}